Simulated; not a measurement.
{"formula": "CaSiTeO6", "space_group": "P312", "property": "Pockels effect", "method": {"name": "r²SCAN perturbation theory for χ⁽²⁾, the Raman tensors, the Born charges and the vibrations at Γ, in a clamped cell at 0 K and at low optical frequency", "program": "The DFT code, with our own scripts for combining those by Veithen, Gonze and Ghosez's formula", "known_error": "In our tests on ten bulk crystals with gaps over 1.5 eV in r²SCAN, a main entry was typically 16% from the measured one and 0.6 to 1.3 times it, but three or four times off against films of AlN and GaN, and other entries were rougher."}, "notes": ["r is in Voigt's notation, with x along a and z along c. Symmetry gives the entries that aren't listed, and all change sign in the inverted crystal.", "Each largest value is over all polarisations of the light and directions of the field. The field's sense, which isn't given, is the one that makes r positive, and its parts' signs follow that.", "A field E changes the refractive index n by −n³rE/2.", "The values leave out spin–orbit coupling.", "The remaining notes are on the crystal's structure and ground state.", "The gap in r²SCAN is typically 20 to 30% too narrow, by our tests."], "structure": {"cell": {"a": 4.921, "c": 5.077}, "sites": [["Ca", "1a", 0, 0, 0], ["Si", "1d", "1/3", "2/3", 0.5], ["Te", "1f", "2/3", "1/3", 0.5], ["O", "6l", 0.019, 0.3848, 0.7034]], "relaxed_in": "r²SCAN", "starting_structure": "a calculated one, made by putting other elements into a structure from the Materials Project or the Crystallography Open Database and relaxing it with the learned potential PET-OMat"}, "values": {"largest_r_pm_per_V": 1.33, "largest_n3r_pm_per_V": 8.37, "largest_n3r_over_the_permittivity_along_the_field_pm_per_V": 0.85, "of_the_largest_r": {"light_polarised": "along a", "field": "at θ = 90° from z and φ = 90° from x", "electrons_part_pm_per_V": 1.08, "ions_part_pm_per_V": 0.26, "clamped_permittivity_along_the_field": 9.82, "vibrations_that_give_most": [{"frequency_cm-1": 577, "part_pm_per_V": -0.54, "kinetic_energy": "62% on O and 37% on Si"}, {"frequency_cm-1": 358, "part_pm_per_V": 0.28, "kinetic_energy": "80% on O and 20% on Te"}, {"frequency_cm-1": 275, "part_pm_per_V": 0.18, "kinetic_energy": "98% on O"}]}, "r_pm_per_V": {"r22": 1.33, "r41": -0.02}, "electrons_parts_pm_per_V": {"r22": 1.08, "r41": 0.0}, "ions_parts_pm_per_V": {"r22": 0.26, "r41": -0.02}, "refractive_indices_for_light_polarised": {"across c": 1.845, "along c": 1.69}}, "ground_state": {"method": "r²SCAN", "program": "dft", "energy_above_hull_meV_per_atom": 10, "magnetic_order": "none"}, "notes_on_the_results": {"notes": ["The electrons' response keeps r²SCAN's own gap, which is about 4.3 eV on its k-mesh, though a mesh can miss the band edges. The cell is clamped, as above its acoustic resonances, so the part that a piezoelectric strain adds is left out.", "The product n³r is largest for about the same light and field as r.", "The ratio of n³r to the clamped permittivity along the field is largest for about the same light and field as r."]}, "run_times": {"this_property": ["r²SCAN DFPT Raman tensors and χ⁽²⁾ with their ground state (9 atoms, 48 k-points, 4×4×4 k-mesh for the density and further k-points of its own for the field's response): 29 s on 16 vCPUs (AMD EPYC).", "r²SCAN DFPT Γ-point phonons, permittivity and Born charges with their ground state (9 atoms, 96 k-points, further k-points of its own for the field's response): 16 s on 16 vCPUs (AMD EPYC).", "Together these used 12 vCPU-minutes."]}}